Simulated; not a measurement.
{"formula": "MoTe2", "space_group": "P-6m2", "property": "lattice thermal conductivity", "of": {"temperature_K": 600}, "method": {"name": "the phonons' Boltzmann equation with three-phonon, four-phonon and isotope scattering, and wave-like tunnelling between branches, on forces from r²SCAN+rVV10", "program": "The DFT code, phono3py 4.13 and FourPhonon 1.3, with our own scripts for the force constants", "known_error": "In our test of r²SCAN+rVV10 near 300 K on 14 crystals of layers or chains, and none of molecules, it was typically a factor of 1.4 from the measured value, and mostly too high."}, "notes": ["The conductivity is a mean over directions, for the perfect lattice as it is at 0 K, whether or not that survives to this temperature.", "The force constants were fitted to the forces in 90 randomly displaced supercells, with Born charges found by perturbation theory with r²SCAN.", "Across weak bonds the value is the least sure: in three layered crystals, other random supercells moved it by 11 to 24%, and the ratio of the best direction to the worst by up to 37%.", "The strongest bonds set the cubic forces' share, which says little of a loosely held atom.", "The carriers' medians are weighted by the heat that each mode carries, and that of the free path needn't be the product of the other two. These medians follow whichever modes still carry the heat, so more scattering can raise them.", "The carriers' speed along a direction is only its part that way, and the figures that name no direction are of the mean.", "Branches are counted from the lowest at each wavevector.", "The phonons' mesh has 675 wavevectors, and a listed mode's share of the heat is that of all its equivalent wavevectors together. The modes nearest Γ also stand for the longer waves that the mesh misses, so their shares, and those of the lowest frequencies, depend on the mesh.", "Tunnelling between branches is in the conductivity, and is left out of the shares of the heat and of the medians.", "The grains' walls are taken to scatter every phonon. The values by axis within one grain have the bulk crystal's tunnelling.", "An element's sites are numbered in the order in which the structure lists them.", "Wavevectors q are in the reciprocal axes of the conventional cell.", "The values leave out spin–orbit coupling.", "The remaining notes are on the crystal's structure and ground state.", "Without spin–orbit coupling, a narrow gap in r²SCAN+rVV10 of a compound of Sb, Te, Hg or Tl can be too wide as well as too narrow."], "caution": "Some of these results are doubtful; see the notes after them.", "structure": {"cell": {"a": 3.547, "c": 28.715}, "sites": [["Mo", "1a", 0, 0, 0], ["Mo", "1d", "1/3", "2/3", 0.5], ["Mo", "2g", 0, 0, 0.2523], ["Te", "2g", 0, 0, 0.4376], ["Te", "2h", "1/3", "2/3", 0.0624], ["Te", "2i", "2/3", "1/3", 0.1899], ["Te", "2i", "2/3", "1/3", 0.3147]], "relaxed_in": "r²SCAN+rVV10", "starting_structure": "a calculated one from the Open Quantum Materials Database"}, "values": {"conductivity_W_per_m_K": 8.7, "conductivity_by_axis_W_per_m_K": {"a": 13, "b": 13, "c": 0.51}, "isotopically_pure_conductivity_W_per_m_K": 9.0, "conductivity_in_100_nm_grains_W_per_m_K": 5.5, "conductivity_by_axis_within_one_100_nm_grain_W_per_m_K": {"a": 8.1, "b": 8.1, "c": 0.3}, "frequency_below_which_heat_is_carried_in_100_nm_grains_cm-1": {"50%": 61, "90%": 99}, "percent_of_heat_by_the_lowest_three_branches_in_100_nm_grains": 25, "lattice_thermal_diffusivity_mm2_per_s": 5.6, "isochoric_heat_capacity_MJ_per_m3_K": 1.57, "heat_carriers": {"median_free_path_nm": 42, "median_speed_km_per_s": 2.2, "median_lifetime_ps": 18, "percent_of_heat_capacity_that_carries_half_the_heat": 3.6}, "heat_carriers_along_the_best_direction": {"median_speed_km_per_s": 1.9, "median_lifetime_ps": 17, "percent_of_heat_capacity_that_carries_half_the_heat": 2.3}, "heat_carriers_along_the_worst_direction": {"median_speed_km_per_s": 1.2, "median_lifetime_ps": 54, "percent_of_heat_capacity_that_carries_half_the_heat": 0.07}, "frequency_below_which_heat_is_carried_cm-1": {"50%": 51, "90%": 91}, "percent_of_heat_by_frequency_cm-1": {"0 to 20": 7, "20 to 40": 30, "40 to 60": 25, "60 to 80": 22, "80 to 100": 11, "100 to 120": 2, "over 120": 4}, "percent_of_heat_by_branch": {"1": 9, "2": 8, "3": 8, "4": 6, "5": 9, "6": 7, "7 to 36": 53}, "modes_that_carry_the_most_heat": [{"branch": 8, "at": "q = (1/15, 0, 0)", "equivalent_wavevectors": 6, "frequency_cm-1": 29, "speed_km_per_s": 4.0, "lifetime_ps": 71, "percent_of_heat": 3.4}, {"branch": 9, "at": "q = (1/15, 0, 1/3)", "equivalent_wavevectors": 12, "frequency_cm-1": 30, "speed_km_per_s": 2.9, "lifetime_ps": 49, "percent_of_heat": 2.5}, {"branch": 10, "at": "q = (1/15, 0, 1/3)", "equivalent_wavevectors": 12, "frequency_cm-1": 31, "speed_km_per_s": 3.6, "lifetime_ps": 50, "percent_of_heat": 2.4}, {"branch": 3, "at": "q = (1/15, 0, 1/3)", "equivalent_wavevectors": 12, "frequency_cm-1": 19, "speed_km_per_s": 2.4, "lifetime_ps": 71, "percent_of_heat": 2.0}, {"branch": 2, "at": "q = (1/15, 0, 0)", "equivalent_wavevectors": 6, "frequency_cm-1": 18, "speed_km_per_s": 2.4, "lifetime_ps": 92, "percent_of_heat": 1.5}, {"branch": 11, "at": "q = (1/15, 0, 1/3)", "equivalent_wavevectors": 12, "frequency_cm-1": 33, "speed_km_per_s": 3.0, "lifetime_ps": 25, "percent_of_heat": 1.2}, {"branch": 9, "at": "q = (1/15, 1/15, 1/3)", "equivalent_wavevectors": 12, "frequency_cm-1": 49, "speed_km_per_s": 3.5, "lifetime_ps": 24, "percent_of_heat": 1.2}, {"branch": 12, "at": "q = (1/15, 0, 1/3)", "equivalent_wavevectors": 12, "frequency_cm-1": 35, "speed_km_per_s": 3.0, "lifetime_ps": 26, "percent_of_heat": 1.0}], "heat_capacity_weighted_anharmonic_linewidth_percent_of_frequency": 0.9, "cubic_forces_at_classical_thermal_displacements_percent_of_harmonic": 20, "four_phonon_percent_of_heat_carrying_phonons_scattering": 6, "tunnelling_percent_of_conductivity": 1}, "ground_state": {"method": "r²SCAN+rVV10", "program": "dft", "energy_above_hull_meV_per_atom": 8, "magnetic_order": "none"}, "notes_on_the_results": {"notes": ["The conductivity would be 8% higher without four-phonon scattering, and 16% lower in the relaxation-time approximation.", "Our own correction for the longest sound waves, which phono3py's mesh samples poorly, gives 6% of the conductivity.", "By the fitted force constants, the lowest optical mode at Γ is 11 cm⁻¹, moving the atoms mostly perpendicular to c, with 73% of its kinetic energy on Te (52% on Te2 and 14% on Te1) and 27% on Mo (20% on Mo1); and the lowest mode of the waves that double the cell, at A, is 6 cm⁻¹, moving the atoms mostly perpendicular to c, with 73% of its kinetic energy on Te (29% on Te1 and 22% on Te4) and 27% on Mo (16% on Mo3 and 11% on Mo2). Under 40 cm⁻¹ the fit can be off by tens of cm⁻¹, and can hide a weak instability.", "In its harmonic spectrum, by frozen waves, a mode at Γ or on the zone's boundary is too soft, beside the calculation's noise, to be sure of its frequency or that it's real.", "The remaining notes are on the crystal's structure and ground state.", "The crystal lies 8 meV per atom above another structure of this formula, a measured one (COD 9009147) in space group P6_3/mmc."]}, "run_times": {"this_property": ["Drawing of randomly displaced supercells: 1 s on 4 vCPUs (Intel Xeon).", "r²SCAN+rVV10 single point, 94 runs: from 11 s (36 atoms, 9 k-points) to 48 s (48 atoms, 10 k-points) on 16 vCPUs, summing to 38 min.", "r²SCAN DFPT permittivity and Born charges with their ground state (12 atoms, 162 k-points, further k-points of its own for the field's response): 43 s on 16 vCPUs (AMD EPYC).", "phono3py and FourPhonon, phonon Boltzmann transport with three-phonon scattering and randomly sampled four-phonon processes, after a fit of force constants to given forces (12 atoms, 675 three-phonon q-points): 3.0 min on 16 vCPUs (Intel Xeon).", "Together these used 11 vCPU-hours."]}}